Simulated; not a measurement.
{"formula": "Y(CN2)F", "space_group": "P2_1/m", "property": "point defect", "of": {"defect": "Mg on Y's site"}, "method": {"name": "HSE06 supercell at one k-point, with the atoms held where r²SCAN left them after a search in PBEsol, and corrected for its size", "program": "VASP 6.6.1, with our DFT code for the band gap and the permittivities, and pydefect 0.10.1 for the correction", "known_error": "Only two deep acceptors' levels were checked, which were 0.06 and 0.13 eV deeper than measured; it binds localised holes less deeply than our study in r²SCAN, by up to 2 eV in the widest gaps."}, "notes": ["Charges from +1 to −1 were calculated, in a supercell of 80 atoms whose images lie 10.5 Å apart. There, at one mean-value k-point, away from Γ, VASP relaxed eight defect structures with PBEsol, and then, with r²SCAN, the best at each charge that the defect held. A relaxation stops, often at its first step in the second functional, once it is predicted to gain under 4 meV more in the first or 8 meV in the second, and that gain is counted. One that runs out of steps may have up to 50 meV left. The size correction (after Kumagai and Oba) uses a static permittivity of 8.2 to 13.9 by axis.", "Only the nearest neighbours are listed, so longer bonds may be left out.", "The remaining notes are on the crystal's structure and ground state.", "The gap in r²SCAN is typically 20 to 30% too narrow, by our tests."], "caution": "Some of these results are doubtful; see the notes after them.", "values": {"host_band_gap_eV": 4.56, "stable_charges": [0, -1], "further_charges_may_be_stable": true, "transition_levels": [{"charges": "0/-1", "above_valence_band_eV": null, "below_conduction_band_eV": null}]}, "structure": {"cell": {"a": 5.421, "b": 3.504, "c": 6.452, "beta": 97.38}, "sites": [["Y", "2e", 0.1443, 0.25, 0.2687], ["C", "2e", 0.3517, 0.25, 0.8318], ["N", "2e", 0.1381, 0.25, 0.8803], ["N", "2e", 0.5595, 0.25, 0.7831], ["F", "2e", 0.8346, 0.25, 0.4867]], "relaxed_in": "r²SCAN", "starting_structure": "a calculated one from the Alexandria database"}, "ground_state": {"method": "r²SCAN", "program": "our DFT code", "energy_above_hull_meV_per_atom": 12, "magnetic_order": "none"}, "notes_on_the_results": {"notes": ["VASP then ran HSE06 on two of the defect's structures and on the perfect cell, with the atoms held. Those are the states that were stable in r²SCAN or might become so, and the hybrid hasn't tested any other charge. The valence-band top is the perfect cell's highest level, moved by r²SCAN's step from its k-point to the true top, and the gap of 4.6 eV is HSE06's by our DFT code.", "As the Fermi level rises through the gap, the defect's charge goes from 0 to −1. (0/−1) isn't settled: at a charge of 0, the study in r²SCAN, with self-interaction taken out, traps its hole, and the hybrid binds it less than that study does, and by under 0.6 eV if at all, on a structure from that study. It isn't known whether the defect can turn positive.", "Counting from the valence-band top, the study from r²SCAN's energies, in the same gap, has (0/−1) at 0.87 eV. That study's energy at a charge of 0 isn't plain r²SCAN's, whose self-interaction tends to spread a carrier. The trapped hole's energy is taken from its orbital, as calculated in the same structure without that carrier.", "At a charge of −1, it has 5 N at 2.20 to 2.28 Å and 1 F at 2.46 Å, where Y had 3 F at 2.32 to 2.35 Å and 5 N at 2.43 to 2.50 Å (of which 2 F are now 2.84 Å away), and lies 0.4 Å off the site.", "With self-interaction taken out, the study in r²SCAN traps a hole 0.87 eV from the valence-band top, at a charge of 0. Methods can differ by half an eV or more on such a carrier, even on one structure.", "These further numbers aren't settled. A state at a charge of 0 isn't counted, since a carrier is bound less than in r²SCAN with its self-interaction taken out. If it is counted, then by HSE06's own states, at 0 and −1, (0/−1) lies 0.30 eV above the valence-band top. The energy of so spread a hole depends on the cell. At its one k-point, the perfect crystal's highest filled level lies 0.10 eV below the valence-band top, and the hole gains up to 0.13 eV by exchange with itself.", "No starting structure put a second hole into the first one's distortion, so a state with two may lie lower than any here, which would deepen its level or add one.", "HSE06 often makes so wide a gap too narrow, by a few tenths of an eV or, in the widest, by over 2 eV, so levels may lie further from one edge or both than is given, and one just inside the true gap may be missed."]}, "run_times": {"this_property": ["Our DFT code, r²SCAN single point (10 atoms, 80 k-points): 6 s on 4 vCPUs (Intel Xeon).", "Our DFT code, HSE06 single point with band energies (10 atoms, 48 k-points, bands at 1 k-point): 19 s on 16 vCPUs (AMD EPYC).", "Our DFT code, r²SCAN single point with band energies (10 atoms, 160 k-points, bands at 4 k-points): 9 s on 4 vCPUs (Intel Xeon).", "Our DFT code, r²SCAN DFPT Γ-point phonons, permittivity and Born charges with their ground state (10 atoms, 80 k-points, further k-points of its own for the field's response): 14 s on 16 vCPUs (AMD EPYC).", "pydefect, finite-size charge corrections, 17 runs: 2 to 4 s each on 4 vCPUs, summing to 47 s.", "Its runs, timed or not, include those on the perfect crystal, and the semilocal search for the defect's structures."]}}